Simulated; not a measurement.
{"formula": "CuInSe2", "space_group": "I-42d", "property": "relaxed structure and ground state", "method": {"name": "r²SCAN", "program": "dft", "in_general": "The crystal is relaxed with density functional theory in a plane-wave PAW code, using r²SCAN, a meta-GGA functional, with spin. DFT starts from a learned potential's guess (PET-MAD or PET-OMat) where that lies near the starting structure, and from the starting structure too where the guess goes far. A few collinear magnetic orders are tried wherever a moment survives, and the relaxation keeps the starting symmetry unless such an order lowers it. All this is at 0 K, for perfectly ordered crystals, without zero-point energy, spin–orbit coupling, a Hubbard U or long-range dispersion forces."}, "values": {"volume_Å3_per_atom": 24.57, "density_g_per_cm3": 5.68, "formation_energy_eV_per_atom": -0.559, "cohesive_energy_eV_per_atom": 3.4, "band_gap_eV": 0.0, "magnetic_order": "none"}, "structure": {"cell": {"a": 5.803, "c": 11.672}, "sites": [["Cu", "4a", 0, 0, 0], ["In", "4b", 0, 0, 0.5], ["Se", "8d", 0.2203, 0.25, 0.125]], "relaxed_in": "r²SCAN", "starting_structure": "a measured one from the Crystallography Open Database", "before_relaxation": {"space_group": "I-42d", "cell": {"a": 5.784, "c": 11.621}, "sites": [["Cu", "4a", 0, 0, 0], ["In", "4b", 0, 0, 0.5], ["Se", "8d", 0.2274, 0.25, 0.125]]}}, "measured": ["Measured at 293 K: a = 5.784 Å and c = 11.621 Å (Souilah et al., Journal of Solid State Chemistry, 2010; COD 1563481). The relaxed volume is 1.1% larger. In the measured cell, the relaxed fractional coordinates put every atom within 0.05 Å of its measured place."], "notes_on_the_results": {"notes": ["Relaxed CuInSe₂: space group I-42d, 8 atoms in the primitive cell, 24.57 Å³ per atom, 5.68 g/cm³", "Neighbours: Cu has 4 Se at 2.42 Å [CuSe₄ tetrahedron]. In has 4 Se at 2.62 Å [InSe₄ tetrahedron]. Se has 2 Cu at 2.42 Å and 2 In at 2.62 Å.", "Formation energy: −0.559 eV per atom, from fcc Cu (space group Fm-3m), tetragonal In (space group I4/mmm) and trigonal Se (space group P3_121).", "Magnetism: no moments. No lower state came from starting with parallel spins.", "Band gap (r²SCAN): none, or under 0.05 eV, as the valence and conduction bands touch or nearly do. They are at most 0.04 eV apart, and the search goes no further. The density of states at the Fermi level, averaged over about 0.1 eV, is under 0.02 per eV per atom."]}, "run_times": {"this_calculation": ["r²SCAN single point, 5 runs (8 atoms): from 15 s (200 k-points, light settings) to 2.1 min (200 k-points, spin-polarised, light settings) on 4 vCPUs (Intel Xeon), summing to 3.4 min.", "r²SCAN relaxation (8 atoms, 200 k-points, 4 steps): 45 s on 4 vCPUs (Intel Xeon).", "r²SCAN single point with band energies, 2 runs (8 atoms, 245 k-points): 15 s (bands at 3 k-points) and 34 s (bands at 105 k-points) on 4 vCPUs.", "r²SCAN single point with band energies (8 atoms, 245 k-points, bands at 336 k-points): 39 s on 16 vCPUs (Intel Xeon).", "Together these used 30 vCPU-minutes."]}}